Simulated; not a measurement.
{"formula": "Mg2CdZn2Te5", "space_group": "I-4m2", "property": "Seebeck coefficient against doping and temperature", "of": {"carriers": "electrons"}, "method": {"name": "Boltzmann equation at a constant relaxation time, on r²SCAN's bands with spin–orbit coupling and without rVV10", "program": "The DFT code and BoltzTraP2 26.3.1", "known_error": "In our only tests with gaps over 1 eV in r²SCAN, on three oxides and TiCoSb, whose gaps reach 2.2 eV, it fell short of all 14 measured coefficients, typically by a third. Our checks add no k-points between the lines that a note describes, so a value can occasionally be off by several times what they show, above all where many bands cross near an edge, as in a supercell."}, "notes": ["Each mass is that of one parabolic band with as many electrons and the same conductivity or Seebeck coefficient.", "The values without an axis are for grains of all orientations side by side.", "While one sign of carrier conducts, the coefficient depends on how the relaxation time changes with energy, and not on its length. The second set of values has scattering in proportion to the density of states, which in doped crystals missed measurements by more, nearly always falling short, and sometimes had the wrong sign.", "Doping only moves the Fermi level in the static crystal's bands, which is crude at 10²¹ per cm³. Phonon drag and polarons are left out, and whether the crystal can be so doped or so heated isn't calculated.", "The remaining notes are on the crystal's structure and ground state.", "The gap in r²SCAN+rVV10 is typically 20 to 30% too narrow, by our tests.", "With spin–orbit coupling a gap in r²SCAN+rVV10 is usually too narrow, so it needn't be nearer the real one than the gap without."], "caution": "Some of these results are doubtful; see the notes after them.", "values": {"net_doping_per_cm3": [1e+18, 1e+19, 1e+20, 1e+21], "seebeck_coefficient_microvolt_per_K": {"300 K": [-256, -96, -26, null], "600 K": [-348, -166, -65, null], "900 K": [-413, -226, -111, null]}, "seebeck_coefficient_with_scattering_by_density_of_states_microvolt_per_K": {"300 K": [-208, -58, 8, null], "600 K": [-290, -111, 9, null], "900 K": [-342, -153, -6, null]}, "seebeck_coefficient_by_axis_microvolt_per_K": {"a": {"300 K": [-257, -97, -30, null], "600 K": [-350, -169, -75, null], "900 K": [-419, -233, -125, null]}, "c": {"300 K": [-255, -94, -12, null], "600 K": [-344, -160, -31, null], "900 K": [-397, -207, -60, null]}}, "conductivity_over_relaxation_time_1e18_per_ohm_m_s": {"300 K": [0.17, 1.6, 10, null], "600 K": [0.15, 1.4, 9.5, null], "900 K": [0.14, 1.3, 8.9, null]}, "conductivity_over_relaxation_time_by_axis_1e18_per_ohm_m_s": {"a": {"300 K": [0.18, 1.7, 11, null], "600 K": [0.16, 1.5, 11, null], "900 K": [0.15, 1.4, 10, null]}, "c": {"300 K": [0.15, 1.4, 7.5, null], "600 K": [0.13, 1.2, 6.7, null], "900 K": [0.11, 1.1, 5.8, null]}}, "undoped_seebeck_coefficient_microvolt_per_K": {"900 K": -654}, "undoped_seebeck_coefficient_with_scattering_by_density_of_states_microvolt_per_K": {"900 K": -942}, "undoped_seebeck_coefficient_by_axis_microvolt_per_K": {"a": {"900 K": -588}, "c": {"900 K": -850}}, "undoped_conductivity_over_relaxation_time_1e18_per_ohm_m_s": {"900 K": 0.00011}, "undoped_conductivity_over_relaxation_time_by_axis_1e18_per_ohm_m_s": {"a": {"900 K": 0.00012}, "c": {"900 K": 8.2e-05}}, "undoped_carriers_of_each_sign_per_cm3": {"900 K": 660000000000000.0}, "fermi_level_above_the_conduction_band_bottom_eV": {"300 K": [-0.01, 0.1, 0.38, null], "600 K": [-0.08, 0.07, 0.35, null], "900 K": [-0.18, 0.02, 0.32, null]}, "conductivity_mass_in_electron_masses": {"300 K": [0.17, 0.18, 0.28, null], "600 K": [0.18, 0.19, 0.3, null], "900 K": [0.21, 0.22, 0.32, null]}, "seebeck_mass_in_electron_masses": {"300 K": [0.15, 0.16, 0.18, null], "600 K": [0.16, 0.17, 0.24, null], "900 K": [0.18, 0.19, 0.29, null]}, "highest_power_factor_over_relaxation_time_1e10_W_per_m_K2_s": {"300 K": 2.4, "600 K": 10, "900 K": 23}, "doping_at_that_power_factor_per_cm3": {"300 K": 2e+20, "600 K": 3e+20, "900 K": 3e+20}, "seebeck_coefficient_at_that_power_factor_microvolt_per_K": {"300 K": -39, "600 K": -76, "900 K": -106}, "with_a_coefficient_of_at_least_100_microvolt_per_K": {"highest_power_factor_over_relaxation_time_1e10_W_per_m_K2_s": {"300 K": 1.5, "600 K": 4.1}, "doping_at_that_power_factor_per_cm3": {"300 K": 5e+18, "600 K": 2e+19}, "seebeck_coefficient_at_that_power_factor_microvolt_per_K": {"300 K": -137, "600 K": -139}}, "gap_of_these_bands_eV": 1.69}, "structure": {"cell": {"a": 4.446, "c": 31.845}, "sites": [["Mg", "4e", 0, 0, 0.1979], ["Cd", "2a", 0, 0, 0], ["Zn", "4e", 0, 0, 0.4005], ["Te", "2c", 0, 0.5, 0.25], ["Te", "4f", 0, 0.5, 0.0538], ["Te", "4f", 0, 0.5, 0.6456]], "relaxed_in": "r²SCAN+rVV10", "starting_structure": "a calculated one, made by putting other elements into a structure from the Materials Project or the Crystallography Open Database and relaxing it with the learned potential PET-OMat"}, "ground_state": {"method": "r²SCAN+rVV10", "program": "dft", "energy_above_hull_meV_per_atom": 15, "magnetic_order": "none"}, "notes_on_the_results": {"notes": ["The bands have a gap of 1.69 eV, against a gap of 1.94 eV without spin–orbit coupling.", "The sums count the calculated bands' states within 1.2 eV of the band edges, with BoltzTraP2's limit on the Fermi function's argument (fd._FD_XMAX) set to 60. For the second set, our script finds the mean squared velocity at each energy in bins of 0.005 meV, on up to eight randomly shifted k-meshes.", "BoltzTraP2 interpolated the bands from 307 k-points that symmetry leaves distinct, and misses further points near the edges by about 1 meV. The crystal's lattice planes lie up to 15.9 Å apart, so each k-point near a band edge was put on a line of 16 across the zone, at right angles to those planes. As a check, the sums were repeated with lines of half as many, and with a Fourier series that is smoother from one line to the next, each time with other random shifts. That changes the given tables of Seebeck coefficients and conductivities by 1% or less, with a coefficient's size taken as at least 86 μV/K and at most 500.", "The undoped values hang on the gap, and the coefficient above all on the assumption that electrons and holes have the same relaxation time. At 900 K they hold only for a perfect crystal, since a real one's defects can outnumber so few carriers. At 300 and 600 K so few carriers cross the gap that they aren't given.", "A null Seebeck coefficient at one doping is where the Fermi level would lie over 0.5 eV beyond the gap, which wasn't calculated.", "The highest power factor is sought among the dopings of 10¹⁷ to 10²¹ per cm³ that give the coefficient the carriers' own sign, and leave the Fermi level within 0.5 eV of the gap. At 300, 600 and 900 K it is still rising at one of those limits. At 300 and 600 K its coefficient is under 100 μV/K in size, so the carriers' own conduction of heat would leave a poor thermoelectric."]}, "run_times": {"this_property": ["r²SCAN single point, 2 runs (10 atoms): 8 s (25 k-points) and 16 s (144 k-points) on 4 vCPUs (AMD EPYC).", "r²SCAN single point with band energies, 4 runs (10 atoms, 25 k-points): from 8 s (bands at 6 k-points) to 22 s (bands at 49 k-points) on 4 vCPUs (AMD EPYC), summing to 48 s.", "r²SCAN+SOC single point with band energies, 4 runs (10 atoms, 25 k-points): from 21 s (bands at 22 k-points) to 2.2 min (bands at 214 k-points) on 16 vCPUs, summing to 3.9 min.", "r²SCAN+SOC single point with band energies (10 atoms, 25 k-points, bands at 7 k-points): 39 s on 4 vCPUs (AMD EPYC).", "BoltzTraP2, band interpolation and Boltzmann transport, 3 runs (10 atoms, 20 bands): from 38 s (307 irreducible k-points) to 41 s (177 irreducible k-points) on 4 vCPUs (AMD EPYC), summing to 1.9 min.", "Together these used 77 vCPU-minutes."]}}